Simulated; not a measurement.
{"formula": "NaP", "space_group": "P2_12_12_1", "property": "orbital make-up of the electronic states", "method": {"name": "r²SCAN, with Löwdin's projections of the states", "program": "our DFT code", "known_error": "In our tests on 61 crystals, our DFT code and VASP agreed within 0.05 eV on a centre and 1 point on a share nine times in ten, but another choice of orbitals often changes a share by 10 to 60% of itself, and typically moves a centre by 0.1 eV, or by 0.3 for an early metal's d and 0.7 for a metal's p."}, "notes": ["Our DFT code projects the states on free atoms' orbitals, made orthogonal by Löwdin's method, and our own script averages over energy, so counts and shares are approximate.", "A shell's centre is the mean energy of the middle 80% of its filled states, over all its element's atoms, and its marks are the means around their 10% and 90% points. Its count includes its share of the bonds, so a formally empty shell has one too.", "Energies are from the valence-band top, and states are counted down to −17 eV. A shell may have gaps between its marks, so its centre is a mean and needn't be a level. Weight in a distant band can pull a mark far out, and the centre too.", "The shares of the highest filled and the lowest empty state are means over any states that are degenerate with them. Those within 0.3 eV can differ, since a flatter band nearby can outweigh that state.", "The remaining notes are on the crystal's structure and ground state.", "The gap in r²SCAN is typically 20 to 30% too narrow, by our tests."], "caution": "Some of these results are doubtful; see the notes after them.", "structure": {"cell": {"a": 5.605, "b": 6.02, "c": 10.084}, "sites": [["Na", "4a", 0.1149, 0.1125, 0.4185], ["Na", "4a", 0.1557, 0.3349, 0.7843], ["P", "4a", 0.1121, 0.5566, 0.5338], ["P", "4a", 0.1543, 0.1798, 0.1166]], "relaxed_in": "r²SCAN", "starting_structure": "a measured one from the Crystallography Open Database"}, "values": {"filled_shells": {"P 3p": {"electrons_per_atom": 3.9, "centre_eV": -3.0, "lower_mark_eV": -7.6, "upper_mark_eV": -0.7}}, "shares_within_0.3_eV_of_the_valence_band_top_percent": {"P 3p": 87, "the rest": 13}, "shares_within_0.3_eV_of_the_conduction_band_bottom_percent": {"P 3p": 40, "the rest": 60}, "shares_of_the_highest_filled_state_percent": {"P 3p": 90, "the rest": 10}, "shares_of_the_lowest_empty_state_percent": {"P 3p": 38, "the rest": 62}}, "ground_state": {"method": "r²SCAN", "program": "our DFT code", "energy_above_hull_meV_per_atom": 0, "magnetic_order": "none"}, "notes_on_the_results": {"notes": ["The rest of the states lies in shells that aren't named, such as most elements' outer s, or in no orbital, as between the atoms. At the conduction-band bottom it is so large that the named shells are a poor description. Most metals' empty p shells aren't projected on, so their neighbours' counts and shares take in part of that weight."]}, "run_times": {"this_property": ["Our DFT code, r²SCAN single point with density of states (16 atoms, 60 k-points, 540-point k-mesh for the density of states): 37 s on 16 vCPUs (AMD EPYC)."]}}